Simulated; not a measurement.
{"formula": "Ca2RuH6", "space_group": "Fm-3m", "property": "orbital make-up of the electronic states", "method": {"name": "r²SCAN, with Löwdin's projections of the states", "program": "our DFT code", "known_error": "In our tests on 61 crystals, our DFT code and VASP agreed within 0.05 eV on a centre and 1 point on a share nine times in ten, but another choice of orbitals often changes a share by 10 to 60% of itself, and typically moves a centre by 0.1 eV, or by 0.3 for an early metal's d and 0.7 for a metal's p."}, "notes": ["Our DFT code projects the states on free atoms' orbitals, made orthogonal by Löwdin's method, and our own script averages over energy, so counts and shares are approximate.", "A shell's centre is the mean energy of the middle 80% of its filled states, over all its element's atoms, and its marks are the means around their 10% and 90% points. Its count includes its share of the bonds, so a formally empty shell has one too.", "Energies are from the valence-band top, and states are counted down to −12 eV. A shell may have gaps between its marks, so its centre is a mean and needn't be a level. Weight in a distant band can pull a mark far out, and the centre too.", "The shares of the highest filled and the lowest empty state are means over any states that are degenerate with them. Those within 0.3 eV can differ, since a flatter band nearby can outweigh that state.", "The rest of the states lies in shells that aren't named, such as most elements' outer s, or in no orbital, as between the atoms. Most metals' empty p shells aren't projected on, so their neighbours' counts and shares take in part of that weight.", "The empty d shell of Ca is projected on for the shares, and not for the counts.", "The d shell of Ca is wide enough to take in part of the neighbours' states, so its weight in the filled states can be too high.", "The remaining notes are on the crystal's structure and ground state.", "The gap in r²SCAN is typically 20 to 30% too narrow, by our tests."], "values": {"filled_shells": {"Ru 4d": {"electrons_per_atom": 7.8, "centre_eV": -0.92, "lower_mark_eV": -4.0, "upper_mark_eV": 0.0}, "H 1s": {"electrons_per_atom": 1.3, "centre_eV": -2.8, "lower_mark_eV": -4.9, "upper_mark_eV": -1.4}}, "shares_within_0.3_eV_of_the_valence_band_top_percent": {"Ru 4d": 91, "Ca 3d": 6, "H 1s": 1, "the rest": 2}, "shares_within_0.3_eV_of_the_conduction_band_bottom_percent": {"Ru 4d": 44, "Ca 3d": 36, "H 1s": 14, "the rest": 6}, "shares_of_the_highest_filled_state_percent": {"Ru 4d": 93, "Ca 3d": 7, "the rest": 1}, "shares_of_the_lowest_empty_state_percent": {"Ru 4d": 47, "Ca 3d": 32, "H 1s": 15, "the rest": 6}}, "structure": {"cell": {"a": 7.186}, "sites": [["Ca", "8c", 0.25, 0.25, 0.25], ["Ru", "4a", 0, 0, 0], ["H", "24e", 0.237, 0, 0]], "relaxed_in": "r²SCAN", "starting_structure": "a calculated one from the Materials Project"}, "ground_state": {"method": "r²SCAN", "program": "our DFT code", "energy_above_hull_meV_per_atom": 0, "magnetic_order": "none"}, "run_times": {"this_property": ["Our DFT code, r²SCAN single point with density of states, 2 runs (9 atoms, 6×6×6 k-mesh, 14×14×14 k-mesh for the density of states): 7 to 8 s each on 4 vCPUs (AMD EPYC).", "Of these, the runs added for the analysis of the shells (methods run: r²SCAN) used 32 vCPU-seconds.", "Of these, the runs added for the analysis of the band edges (methods run: r²SCAN) used 28 vCPU-seconds.", "A calculation may also rest on runs that weren't added for it."]}}